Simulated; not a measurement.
{"property": "how strain changes a point defect's energies", "host": "WC-type TaN", "formula": "TaN", "defect": "Sn on a site of Ta", "symbol": "Sn_Ta", "method": "Plane-wave PAW DFT, in a supercell of 96 sites with 5×5×4 k-points, Methfessel–Paxton smearing of 0.2 eV and the defect's own symmetry, at 0 K and without vibrations, dispersion or spin–orbit coupling. It started on that site and was rattled and relaxed, and no other site was searched. PBEsol relaxed the atoms to 0.005 eV/Å without strain, and to 0.01 at each strain of the series. r²SCAN and RPBE each moved the atoms again, without strain. Each method has its own lattice and elastic constants, and its cutoff's middle is 510 eV in PBEsol, 570 eV in r²SCAN and 510 eV in RPBE. Each relaxed cell was searched for lower electronic states of that symmetry. A strained one starts from the unstrained structure and magnetic order, so another form may come lower under strain. Dipoles come from the stress less the perfect supercell's, averaged over the defect's own symmetry.", "known_error": "On about 4×4×4 k-points the main method (PBEsol, or RPBE in Fe, Co and Ni) missed 63 measured volumes of solutes and vacancies in elemental metals by just over 25% of their mean size on average, with every clear sign right, which narrowly fails a mark that was set beforehand. It was worst in iron and for both vacancies that were checked, whose contractions came out about twice the measured ones. No compound was checked. The series' departures from straight lines depend on the k-mesh, and are unsure.", "definitions": "Strain and stress are positive in tension. The conventional cell's a lies along x and its b in the plane of x and y, and tensors are listed as xx, yy, zz, yz, xz and xy. The elastic dipole is minus the formation energy's slope in the strain, with the atoms' chemical potentials fixed. The relaxation volume is that energy's slope in the pressure, where 1 Å³ is 6.24 meV/GPa. It's the crystal's change of volume at a fixed number of sites. An atom's listed neighbours are only its nearest, and may leave out bonds that are over about a tenth longer. Under biaxial strain the crystal is a film on the named plane with a free face, and under uniaxial stress a bar along the named direction with free sides, both by linear elasticity.", "notes": ["In this host the slopes under biaxial strain or uniaxial stress may depend on the k-mesh. In three of eight repeats on a finer k-mesh in non-cubic metals, a single defect's slope under biaxial strain or uniaxial stress moved by 12 to 17%, while its volume held.", "In PBEsol the program doubted the state or energy of the defect (carriers_across_gap).", "In RPBE the program doubted the state or energy of the defect (carriers_across_gap)."], "host_crystal": {"space_group": "P-6m2", "a_b_c_Å": {"PBEsol": [2.924, 2.924, 2.871], "r²SCAN": [2.936, 2.936, 2.885], "RPBE": [2.964, 2.964, 2.913]}, "volume_per_atom_Å3": {"PBEsol": 10.63, "r²SCAN": 10.77, "RPBE": 11.08}, "bulk_modulus_GPa": {"PBEsol": 359, "r²SCAN": 356, "RPBE": 319}, "elastic_constants_in_PBEsol_GPa": {"C11": 666, "C12": 216, "C13": 156, "C33": 852, "C44": 254, "C66": 225}}, "structure_in_PBEsol": {"point_group_within_0.04_Å": "-6m2", "in_words": "One Sn has 6 N at 2.36 Å, and lies on a site of Ta, which in the perfect crystal has 6 neighbours at a mean 2.22 Å.", "nearest_atoms_Å": ["Sn 0.00 0.00 0.00", "N 0.00 1.77 -1.55", "N 1.53 -0.89 -1.55", "N -1.53 -0.89 -1.55", "N 0.00 1.77 1.55", "N 1.53 -0.89 1.55", "N -1.53 -0.89 1.55"]}, "Bader_charges_and_volumes_in_PBEsol": "Sn +1.03 e and 13.3 Å³; the perfect host's N -1.57 e and 9.6 Å³; the perfect host's Ta +1.57 e and 11.6 Å³", "elastic_dipole_eV": {"PBEsol": [7.3, 7.3, 17.1, 0.0, 0.0, 0.0], "r²SCAN": [7.0, 7.0, 16.9, 0.0, 0.0, 0.0], "RPBE": [7.6, 7.6, 17.2, 0.0, 0.0, 0.0]}, "relaxation_volume_Å3": {"PBEsol": 4.5, "r²SCAN": 4.5, "RPBE": 5.2}, "slopes_of_the_formation_energy": {"meV_per_%_of_biaxial_strain": {"(0 0 1)": {"PBEsol": -84, "r²SCAN": -81, "RPBE": -94}}, "meV_per_%_of_strain_under_uniaxial_stress": {"[1 0 0]": {"PBEsol": -30, "r²SCAN": -29, "RPBE": -33}}}, "agreement_of_the_methods": "Each of the defect's volumes and slopes has 3 methods. Of the 3 that aren't close to zero, they agree on every sign, and their range is a median 13% of the largest size.", "series_in_PBEsol": {"hydrostatic_pressure": {"volume_change_%": [-1.5, 0.0, 1.5], "pressure_GPa": [5.57, 0.0, -5.19], "defect": {"change_in_formation_energy_meV": [150, 0, -154], "mean_distance_from_Sn_to_its_6_nearest_N_Å": [2.34, 2.358, 2.375]}}, "biaxial_strain_on_(0 0 1)": {"strain_%": [-2.0, -1.0, 0.0, 1.0, 2.0], "stress_GPa": [-17.87, -8.59, 0.0, 7.93, 15.24], "volume_change_per_unit_strain": 1.63, "defect": {"change_in_formation_energy_meV": [142, 77, 0, -92, -199], "mean_distance_from_Sn_to_its_6_nearest_N_Å": [2.33, 2.344, 2.358, 2.373, 2.389]}}, "uniaxial_stress_along_[1 0 0]": {"strain_%": [-1.0, 0.0, 1.0], "stress_GPa": [-6.01, 0.0, 5.63], "volume_change_per_unit_strain": 0.58, "defect": {"change_in_formation_energy_meV": [37, 0, -22], "mean_distance_from_Sn_to_its_6_nearest_N_Å": [2.353, 2.358, 2.363]}}}, "run_times": ["PBEsol relaxation, in the DFT code (96 atoms): 46 s on 32 vCPUs (Intel Xeon).", "PBEsol relaxation and search for lower states of the perfect supercell, in the DFT code (96 atoms): 102 s on 32 vCPUs (AMD EPYC).", "PBEsol relaxation and search for lower states, in the DFT code (96 atoms): 315 s on 32 vCPUs (AMD EPYC).", "PBEsol relaxations and searches for lower states under strain of the perfect supercell, in the DFT code, 3 runs (96 atoms): 244 to 500 s each on 32 vCPUs (AMD EPYC).", "PBEsol relaxations and searches for lower states under strain, in the DFT code, 3 runs (96 atoms): 1,288 to 4,470 s each on 32 vCPUs (AMD EPYC 9755, Intel Xeon).", "r²SCAN relaxation and search for lower states of the perfect supercell, in the DFT code (96 atoms): 177 s on 32 vCPUs (AMD EPYC).", "r²SCAN relaxation and search for lower states, in the DFT code (96 atoms): 736 s on 32 vCPUs (AMD EPYC).", "RPBE relaxation and search for lower states of the perfect supercell, in the DFT code (96 atoms): 99 s on 32 vCPUs (AMD EPYC).", "RPBE relaxation and search for lower states, in the DFT code (96 atoms): 1,694 s on 32 vCPUs (Intel Xeon)."]}